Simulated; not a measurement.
{"formula": "FrOCN", "space_group": "Ima2", "property": "refractive index and optical absorption", "method": {"name": "r²SCAN by independent particles, moved to HSE06's gap, without excitons, local fields, phonons or spin–orbit coupling", "program": "dft", "known_error": "In our tests on 54 crystals with direct gaps over 1.2 eV, it missed the refractive index measured below the gap by 3% on average, while Abbe numbers were about a quarter too high, and absorption near the edge was often only half the measured."}, "notes": ["Local fields, which are strong in a molecule or a molecular ion, would lower the index most along its bonds, and can halve the birefringence, though they hardly changed a carbonate's.", "The remaining notes are on the crystal's structure and ground state.", "Nearly all the compounds of Fr from which the hull is built are copies of like elements' compounds, so a missing competing phase is likelier than usual.", "The gap in r²SCAN is typically 20 to 30% too narrow, by our tests.", "With spin–orbit coupling a gap in r²SCAN is usually too narrow, so it needn't be nearer the real one than the gap without."], "caution": "Some of these results are doubtful; see the notes after them.", "structure": {"cell": {"a": 8.259, "b": 6.593, "c": 6.68}, "sites": [["Fr", "4a", 0, 0, 0], ["C", "4b", 0.25, 0.0018, 0.5014], ["O", "4b", 0.25, 0.1303, 0.3701], ["N", "4b", 0.25, 0.6227, 0.1301]], "relaxed_in": "r²SCAN", "starting_structure": "a guess, made by putting other elements into another crystal's structure, with its cell estimated from like compounds, by learned potentials and a fit to DFT's volumes"}, "values": {"refractive_index_at_long_wavelengths": 1.63, "electronic_permittivity": 2.66, "refractive_index_at_589_nm": 1.65, "refractive_index_at_589_nm_by_polarisation": {"along a": 1.55, "along b": 1.69, "along c": 1.7}, "birefringence_at_long_wavelengths": 0.14, "birefringence_at_589_nm": 0.149, "abbe_number": 53, "onset_of_direct_absorption_at_1_per_μm_eV": 6.14, "onset_above_band_gap_eV": 0.68, "onset_of_direct_absorption_at_10_per_μm_eV": 7.35, "direct_absorption_at_589_nm_per_μm": 0, "efficiency_of_an_ideal_solar_cell_0.5_μm_thick_by_direct_absorption_percent": 0.0}, "ground_state": {"method": "r²SCAN", "program": "dft", "energy_above_hull_meV_per_atom": 0, "magnetic_order": "none"}, "notes_on_the_results": {"notes": ["Every transition is moved up by 0.85 eV, which makes the least direct gap 5.46 eV, as in HSE06. That is also its band gap.", "The transition across r²SCAN's least direct gap, at Γ, is weak: its Kane energy 2|p|²/m is 0.04 eV, as a mean over polarisations (0.00 along a, 0.11 along b and 0.00 along c). The first transition at that point whose mean Kane energy is 1 eV or more lies 2.90 eV higher.", "Direct absorption that is under 1 per μm, but can still matter in a thick piece, begins at the least direct gap of 5.46 eV.", "Some polarisation reaches 1 per μm at 5.90 eV, and at 6.32 eV all of them do, a spread of 0.42 eV. By axis, it is first reached at 5.90 eV along a, 6.32 eV along b and 6.22 eV along c.", "Up to 12 eV, the mean ε₂, smoothed by 0.1 eV, has a peak of 4.3 at 8.9 eV.", "Spin–orbit coupling, which is left out, narrows the least direct gap by 0.13 eV, and may move the onsets by as much.", "The onsets share the error of HSE06's gap. In our tests on crystals other than halides to which it gave 4 to 6 eV, HSE06 missed 14 measured band gaps by 0.4 eV on average, nearly always too narrow, and 28 edges of absorption by as much, either way."]}, "run_times": {"this_property": ["HSE06 single point with band energies (8 atoms, 3×3×3 k-mesh, bands at 6 k-points): 24 s on 16 vCPUs (Intel Xeon).", "r²SCAN single point with independent-particle optics, 2 runs (8 atoms, 108 k-points): 24 s (1 k-point for the optics, 21 empty bands) and 2.7 min (35 empty bands, k·p interpolation between the k-points) on 4 vCPUs (Intel Xeon).", "Together these used 19 vCPU-minutes."]}}